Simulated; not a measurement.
{"formula": "Ca2IrCdN", "space_group": "P4/mmm", "property": "electric field gradients and quadrupole couplings", "method": {"name": "r²SCAN", "program": "dft", "known_error": "These runs use's own PAW data, which differ from the ground state's."}, "notes": ["The gradients are for atoms at rest. Vzz is the tensor's principal value of largest size. A coupling is the size of eQVzz/h, for the isotope's tabulated quadrupole moment Q (Stone, IAEA, INDC(NDS)-0833, 2021).", "Spin–orbit coupling is left out, which can move the gradients at and beside Ir. In our tests it moved some heavy elements' by next to nothing, and Bi's in Bi₂Se₃ by over half."], "caution": "Some of these results are doubtful; see the notes after them.", "values": {"sites": {"Ca": {"Vzz_1e21_V_per_m2": -3.18, "asymmetry": 0.91, "isotope": "43Ca", "quadrupole_coupling_size_MHz": 3.14, "highest_NQR_line_MHz": 0.612}, "Ir": {"Vzz_1e21_V_per_m2": -40.9, "asymmetry": 0.0, "Vzz_axis": "along c (towards a neighbouring N)", "isotope": "191Ir", "quadrupole_coupling_size_MHz": 806, "highest_NQR_line_MHz": 403}, "Cd": {"Vzz_1e21_V_per_m2": -10.1, "asymmetry": 0.0}, "N": {"Vzz_1e21_V_per_m2": -3.27, "asymmetry": 0.0, "isotope": "14N", "quadrupole_coupling_size_MHz": 1.62, "highest_NQR_line_MHz": 1.21}}}, "structure": {"cell": {"a": 5.082, "c": 3.795}, "sites": [["Ca", "2e", 0, 0.5, 0.5], ["Ir", "1a", 0, 0, 0], ["Cd", "1c", 0.5, 0.5, 0], ["N", "1b", 0, 0, 0.5]], "relaxed_in": "r²SCAN", "starting_structure": "a calculated one from the Open Quantum Materials Database"}, "ground_state": {"method": "r²SCAN", "program": "dft", "energy_above_hull_meV_per_atom": 5, "magnetic_order": "none"}, "notes_on_the_results": {"notes": ["By Löwdin's projections in the DFT code, Ir's d orbitals hold 7.80 electrons, and dxy + dx²−y² − (dxz + dyz)/2 − dz² is +0.88, with z along the axis of Vzz. These counts move charge from anions to cations, so they compare only between sites with like neighbours, and to about 0.03 electron. A positive imbalance makes Vzz more positive, but uneven p orbitals, which aren't counted, often outweigh it.", "The gradient at Ir is less sure than the known error says.", "At Ca, Cd and N, a coarser mesh of k-points may change the gradient by up to a quarter, or by 0.04 × 10²¹ V/m² where it is small.", "Where the asymmetry is near 1, Vzz's sign and axis say little."]}, "run_times": {"this_property": ["r²SCAN single point with electric field gradients (5 atoms, 3,840 k-points): 71 s on 4 vCPUs (Intel Xeon).", "r²SCAN single point with electric field gradients on a coarser k-mesh as a check (5 atoms, 1,944 k-points): 51 s on 4 vCPUs (Intel Xeon).", "r²SCAN single point (5 atoms, 882 k-points): 17 s on 4 vCPUs (Intel Xeon).", "Together these used 9.3 vCPU-minutes."]}}